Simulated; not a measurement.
{"formula": "Tl5IF4", "space_group": "C2/m", "property": "refractive index and optical absorption", "method": {"name": "r²SCAN+rVV10 by independent particles, moved to HSE06's gap, without excitons, local fields, phonons or spin–orbit coupling", "program": "dft", "known_error": "In our tests on 54 crystals with direct gaps over 1.2 eV, it missed the refractive index measured below the gap by 3% on average, while Abbe numbers were about a quarter too high, and absorption near the edge was often only half the measured."}, "notes": ["If p, d or f levels of Tl and I form a band edge, spin–orbit coupling mixes them, which can brighten a weak or forbidden transition, though not one that parity forbids, and can shrink the spread between polarisations.", "The onsets share the error of HSE06's gap. In our tests on ten halides of Tl or Pb, HSE06 without spin–orbit coupling missed the measured gap by 0.3 eV on average, either way.", "In our tests on five halides of Tl or Pb, HSE06's gap with the coupling was 0.4 to 1.0 eV narrower than the measured one.", "Coordinates of k are in the reciprocal axes of the conventional cell.", "The remaining notes are on the crystal's structure and ground state.", "Without spin–orbit coupling, the gap in r²SCAN+rVV10 of a halide of Tl or Pb is typically about 10% too narrow.", "With spin–orbit coupling a gap in r²SCAN+rVV10 is usually too narrow, so it needn't be nearer the real one than the gap without."], "caution": "Some of these results are doubtful; see the notes after them.", "structure": {"cell": {"a": 12.737, "b": 3.959, "c": 10.802, "beta": 117.52}, "sites": [["Tl", "2a", 0, 0, 0], ["Tl", "4i", 0.1892, 0, 0.8353], ["Tl", "4i", 0.3515, 0, 0.6397], ["I", "2c", 0, 0, 0.5], ["F", "4i", 0.2042, 0, 0.2366], ["F", "4i", 0.4541, 0, 0.1502]], "relaxed_in": "r²SCAN+rVV10", "starting_structure": "a calculated one from the Alexandria database"}, "values": {"refractive_index_at_long_wavelengths": 2.29, "electronic_permittivity": 5.23, "refractive_index_at_589_nm": 2.45, "refractive_index_at_589_nm_by_polarisation": {"along b": 2.32, "at 11° from a": 2.45, "at 16° from c": 2.59}, "birefringence_at_long_wavelengths": 0.201, "birefringence_at_589_nm": 0.271, "abbe_number": null, "onset_of_direct_absorption_at_1_per_μm_eV": 2.92, "onset_above_band_gap_eV": 0.41, "onset_of_direct_absorption_at_10_per_μm_eV": 3.3, "direct_absorption_at_589_nm_per_μm": 0, "efficiency_of_an_ideal_solar_cell_0.5_μm_thick_by_direct_absorption_percent": 5.4}, "ground_state": {"method": "r²SCAN+rVV10", "program": "dft", "energy_above_hull_meV_per_atom": 66, "magnetic_order": "none"}, "notes_on_the_results": {"notes": ["Every transition is moved up by 0.53 eV, which makes the least direct gap 2.55 eV, as in HSE06. The band gap in HSE06 is 2.51 eV, and without phonons nothing is absorbed between the two.", "The transition across r²SCAN+rVV10's least direct gap, at the zone-boundary point k = (0, 0, 0.5), is weak: its Kane energy 2|p|²/m is 0.18 eV, as a mean over polarisations. The first transition at that point whose mean Kane energy is 1 eV or more lies 0.34 eV higher.", "Direct absorption that is under 1 per μm, but can still matter in a thick piece, begins at the least direct gap of 2.55 eV.", "Some polarisation reaches 1 per μm at 2.89 eV, and at 2.98 eV all of them do, a spread of 0.09 eV. The first polarisation lies at 16° from a and the last at 38° from c, 84° apart.", "Up to 10 eV, the mean ε₂, smoothed by 0.1 eV, has peaks of 6.9 at 4.3 eV and 6.0 at 5.4 eV.", "The mean index rises by 0.1635 from 656 to 486 nm, for an Abbe number of 8.9, which doesn't count, since the crystal absorbs at or near those wavelengths.", "Sunlight (AM1.5G) offers 6.1 mA/cm² above the band gap of 2.51 eV, of which a film 500 nm thick on a mirror, with no reflection at its front, absorbs 2.7. With only the radiative loss of a perfect absorber with that gap, a film's efficiency would be 5.4%.", "Spin–orbit coupling, which is left out, narrows the least direct gap by 0.25 eV, and may move the onsets by as much. A solar cell's efficiency could be far from this one."]}, "run_times": {"this_property": ["HSE06 single point with band energies (10 atoms, 36 k-points, bands at 5 k-points): 16 s on 16 vCPUs (Intel Xeon).", "r²SCAN+rVV10 single point with independent-particle optics (10 atoms, 80 k-points, 40-point k-mesh for the optics, 100 bands, k·p interpolation between the k-points): 44 s on 4 vCPUs (Intel Xeon).", "r²SCAN+rVV10 single point with independent-particle optics (10 atoms, 80 k-points, 1 k-point for the optics, 18 empty bands): 26 s on 4 vCPUs (Intel Xeon).", "Together these used 8.9 vCPU-minutes."]}}